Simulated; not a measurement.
{"material": "amorphous SiO₂/largely crystalline HfO₂ with an oxide layer of Sr, at 3.6×10¹⁴ cations/cm²", "family": "thinner and thicker dipole layers between amorphous silica and largely crystalline hafnia", "design": {"dopant": "Sr", "codopant": null, "share": 50, "cations": 4}, "added_cations_1e14_per_cm2": {"Sr": 3.63}, "method": "Learned potentials made this structure. NEP89 quenched the two films, and PET-MAD relaxed them, and then, with every mass set to 25 u, melted the middle of the stack at 5000 K, held it at 3200 K for 4.5 ps, cooled it to 1400 K in 9 ps and then to 100 K, and relaxed it. r²SCAN at 500 eV (PAW, Γ point, dipole correction) then relaxed it for up to 12 steps, towards 0.12 eV/Å. Atoms tagged 0 stayed where the potentials put them, and those tagged 2 moved as one body. The undoped stacks' and crystalline oxides' values were calculated beforehand in the DFT code, with the same PAW files. A threshold shift is the vacuum step of a blank, which is the same stack with a layer of HfO₂, less this stack's. The blank's layer has as many cations as this one. What HSE06 adds to the blank is taken from a blank with eight. No cell was tested for whether bonds still join the silica to the hafnia.", "check_against_measurements": "At this dose the method failed its check. With La, Al and Y, mean shifts from the blank were 0.165 V off, where predicting no shift gives 0.166, though the three came out in the measured order. From the stack with no layer, which wasn't the check's zero, they were 0.05 V off. The measured values were interpolated or scaled from other doses, and the other elements and quantities are unchecked at this one. Measured with Sr alone, in other stacks: the most negative of five caps of unknown dose (Kirsch et al., Applied Physics Letters, 2008), whose shifts were 0.25 to 0.6 V in size (Sivasubramani et al., VLSI Symposium 2007).", "limits": "There is no silicon channel, gate metal or fixed charge, and the layer was put at the interface by hand. The potentials have no explicit long-range electrostatics. PET-MAD's energies favour large dipoles more than r²SCAN's do, so it probably exaggerates differences between layers. The slab's free faces can set its gap. The melt's height is fixed by an assumed volume for each oxide, which the added thickness mostly repeats.", "note": "This is one small glass. Its step scatters from glass to glass by 0.6 to 1.2 V, depending on the layer, so only the mean of many is a prediction. A state's shares are as the DFT code divides it among the atoms, and another division would give other shares.", "zero_of_the_shifts": "The blank only adds HfO₂ to HfO₂, which should shift nothing, yet its vacuum step lies 0.21 ± 0.05 V from that of the stack with no layer, for an unknown cause. So the zero of these shifts is unsure by about that much, and those from the blank were mostly more negative than the measured ones.", "threshold_shift_of_all_cells_V": {"mean": -0.639, "standard_error": 0.076, "cells": 128, "mean_from_the_stack_with_no_layer": -0.425}, "r2SCAN": {"vacuum_step_hafnia_less_silica_eV": -1.988, "slab_gap_eV": 3.414, "highest_filled_state_shares": {"Si": 0.01, "O": 0.92, "Hf": 0.02, "Sr": 0.05}, "lowest_empty_state_shares": {"Si": 0.0, "O": 0.41, "Hf": 0.53, "Sr": 0.05}, "threshold_shift_V": 0.443, "largest_force_left_eV_per_angstrom": 0.082, "dopants": {"Sr": {"effective_coordination_number": 5.58, "oxygen_bond_angstrom": 2.545, "share_of_its_oxygens_on_Si": 0.57, "share_of_its_oxygens_on_Hf": 0.7}}, "Si_O_Si_bridges": 42, "oxygens_on_one_Si": 13, "O_O_bonds": 0}, "structure_from_the_learned_potentials": {"cell_angstrom": [10.5, 10.5, 28.0], "elements": "Si O Si Si Si O O O O Si O O Si O O O O O Si O O Si O O Si Si O Si O Si O O O O Si O O Si O Si O O O Si Si O Si Si Si O Si O O O Si O O O O O O O O Si O O O O O Si O O O Hf Hf Hf Hf Hf Hf O Hf O Hf O O O O O Hf Hf O O O O Hf O O O Hf O O O O O Hf O O O O Hf Hf Hf Hf O O O O O O O O Hf O Hf O O O Hf O O O O Hf O O O O Hf O Hf O O Hf O Sr O Sr Sr O Sr O O", "tags": "11110110001110111110001100100110001001000111100100111100011001000011011112122121111121212221122221111212121121221211221111211221112211222222122211111111", "positions_angstrom": [[8.674, 8.492, 16.361], [5.523, 3.323, 14.996], [9.231, 10.09, 11.112], [2.273, 7.238, 9.584], [8.864, 7.868, 6.488], [7.567, 1.945, 14.063], [1.552, 5.897, 10.025], [5.533, 2.681, 6.826], [7.373, 4.471, 6.186], [2.384, 2.802, 9.041], [0.31, 9.859, 11.493], [9.75, 4.823, 10.392], [4.333, 7.151, 13.418], [10.433, 10.126, 8.716], [4.586, 10.103, 10.609], [8.871, 0.835, 10.068], [8.731, 8.635, 10.493], [3.207, 1.659, 9.83], [7.767, 7.753, 9.505], [9.747, 3.645, 5.537], [7.304, 3.575, 8.63], [9.928, 2.061, 5.917], [5.512, 6.244, 13.987], [7.738, 8.743, 17.644], [4.35, 5.27, 8.946], [6.373, 3.944, 7.336], [2.351, 8.343, 10.758], [0.784, 9.171, 7.704], [3.167, 4.187, 8.826], [1.337, 6.042, 13.079], [1.186, 4.69, 12.191], [6.188, 0.344, 5.807], [8.029, 0.079, 7.652], [1.421, 7.861, 8.39], [0.789, 4.626, 10.623], [2.064, 2.247, 7.578], [4.922, 0.519, 8.159], [6.133, 3.484, 10.874], [10.311, 8.581, 6.567], [8.949, 4.845, 6.318], [3.718, 6.763, 9.025], [0.618, 7.367, 12.426], [8.321, 6.994, 15.795], [8.453, 4.644, 9.394], [4.647, 0.942, 9.715], [1.906, 10.106, 7.021], [2.13, 1.106, 6.445], [6.742, 3.346, 13.952], [5.07, 1.144, 6.659], [5.334, 5.141, 7.677], [5.448, 8.868, 11.191], [8.657, 0.021, 12.546], [5.716, 2.013, 10.327], [7.759, 6.159, 9.776], [7.746, 10.481, 6.046], [3.649, 1.097, 5.861], [9.071, 6.394, 5.813], [5.186, 4.728, 10.29], [7.674, 3.955, 10.844], [9.815, 1.931, 7.546], [0.899, 1.515, 5.446], [5.966, 3.557, 12.512], [9.45, 4.824, 7.875], [9.256, 0.728, 8.485], [8.181, 7.773, 7.973], [7.981, 8.925, 5.607], [2.878, 6.387, 13.374], [7.896, 4.524, 14.208], [8.751, 1.072, 5.329], [1.404, 8.761, 12.011], [6.289, 8.266, 9.926], [1.142, 3.183, 9.98], [6.347, 9.408, 12.402], [6.917, 9.018, 22.241], [3.362, 10.205, 14.926], [8.667, 6.434, 21.142], [5.165, 1.182, 21.14], [3.318, 4.971, 18.476], [5.165, 6.431, 21.144], [4.324, 8.424, 14.414], [7.128, 4.872, 18.698], [5.274, 0.506, 14.787], [8.579, 2.219, 17.495], [2.027, 1.113, 14.703], [1.664, 10.313, 22.611], [8.787, 3.527, 19.016], [10.42, 5.025, 20.663], [3.134, 6.303, 16.997], [10.416, 9.02, 22.242], [1.665, 6.432, 21.147], [10.413, 10.274, 20.658], [1.586, 3.849, 18.506], [6.914, 3.533, 17.239], [3.414, 10.269, 20.656], [10.416, 3.768, 22.244], [6.917, 2.295, 20.852], [1.664, 2.618, 22.668], [1.582, 6.306, 19.061], [6.65, 10.162, 18.568], [2.717, 9.069, 16.534], [8.274, 9.523, 15.142], [8.667, 7.869, 22.669], [5.05, 8.994, 18.226], [5.165, 10.31, 22.613], [5.314, 2.181, 16.553], [10.417, 7.551, 20.852], [1.613, 8.946, 18.774], [9.737, 3.761, 16.632], [8.664, 10.311, 22.617], [1.553, 7.523, 17.344], [8.667, 1.183, 21.142], [3.416, 9.018, 22.24], [0.073, 10.311, 18.473], [1.666, 7.872, 22.671], [5.301, 5.811, 18.843], [6.964, 0.981, 17.037], [6.918, 10.268, 20.656], [3.415, 7.544, 20.855], [10.239, 8.804, 16.843], [8.608, 6.137, 18.957], [2.08, 9.38, 13.32], [7.03, 0.023, 13.891], [10.416, 2.302, 20.849], [3.394, 10.155, 18.396], [0.094, 6.13, 16.968], [6.917, 7.545, 20.853], [8.663, 5.06, 22.614], [9.381, 5.324, 15.421], [10.176, 1.066, 16.905], [1.659, 0.961, 18.901], [5.166, 2.618, 22.666], [3.412, 5.017, 20.66], [10.416, 4.867, 18.552], [4.068, 3.478, 17.447], [6.914, 5.019, 20.658], [3.415, 2.295, 20.853], [5.164, 5.06, 22.616], [3.415, 3.767, 22.244], [8.668, 2.619, 22.67], [1.663, 1.184, 21.138], [0.455, 5.691, 14.379], [5.166, 7.87, 22.667], [6.916, 3.766, 22.242], [1.666, 5.061, 22.623], [1.779, 2.426, 16.635], [8.682, 0.734, 19.011], [10.493, 0.132, 14.242], [7.144, 6.013, 12.284], [3.718, 0.861, 16.792], [5.294, 7.256, 16.368], [5.106, 0.973, 19.036], [4.691, 7.575, 11.846]]}, "structure_after_r2SCAN": {"cell_angstrom": [10.5, 10.5, 28.0], "elements": "Si O Si Si Si O O O O Si O O Si O O O O O Si O O Si O O Si Si O Si O Si O O O O Si O O Si O Si O O O Si Si O Si Si Si O Si O O O Si O O O O O O O O Si O O O O O Si O O O Hf Hf Hf Hf Hf Hf O Hf O Hf O O O O O Hf Hf O O O O Hf O O O Hf O O O O O Hf O O O O Hf Hf Hf Hf O O O O O O O O Hf O Hf O O O Hf O O O O Hf O O O O Hf O Hf O O Hf O Sr O Sr Sr O Sr O O", "tags": "11110110001110111110001100100110001001000111100100111100011001000011011112122121111121212221122221111212121121221211221111211221112211222222122211111111", "positions_angstrom": [[8.342, 8.326, 16.264], [5.264, 3.287, 14.906], [9.066, 10.104, 11.11], [2.251, 7.214, 9.584], [8.864, 7.868, 6.488], [7.348, 1.858, 14.209], [1.554, 5.863, 10.032], [5.533, 2.681, 6.826], [7.373, 4.471, 6.186], [2.384, 2.802, 9.041], [0.112, 9.791, 11.576], [9.731, 4.83, 10.375], [4.172, 7.094, 13.391], [10.433, 10.126, 8.716], [4.551, 10.075, 10.596], [8.837, 0.853, 10.054], [8.581, 8.665, 10.476], [3.205, 1.662, 9.839], [7.687, 7.728, 9.481], [9.747, 3.645, 5.537], [7.304, 3.575, 8.63], [9.928, 2.061, 5.917], [5.343, 6.164, 13.932], [7.234, 8.492, 17.421], [4.35, 5.27, 8.946], [6.373, 3.944, 7.336], [2.205, 8.32, 10.774], [0.784, 9.171, 7.704], [3.167, 4.187, 8.826], [1.194, 5.946, 13.07], [1.133, 4.599, 12.174], [6.188, 0.344, 5.807], [8.029, 0.079, 7.652], [1.421, 7.861, 8.39], [0.761, 4.592, 10.6], [2.064, 2.247, 7.578], [4.922, 0.519, 8.159], [6.126, 3.442, 10.833], [10.311, 8.581, 6.567], [8.949, 4.845, 6.318], [3.718, 6.763, 9.025], [0.443, 7.24, 12.383], [8.125, 6.86, 15.593], [8.439, 4.641, 9.389], [4.629, 0.923, 9.706], [1.906, 10.106, 7.021], [2.13, 1.106, 6.445], [6.548, 3.265, 13.938], [5.07, 1.144, 6.659], [5.334, 5.141, 7.677], [5.333, 8.782, 11.165], [8.411, 0.073, 12.501], [5.733, 1.971, 10.273], [7.726, 6.143, 9.766], [7.746, 10.481, 6.046], [3.649, 1.097, 5.861], [9.071, 6.394, 5.813], [5.187, 4.712, 10.281], [7.655, 3.943, 10.855], [9.815, 1.931, 7.546], [0.899, 1.515, 5.446], [5.883, 3.434, 12.456], [9.45, 4.824, 7.875], [9.256, 0.728, 8.485], [8.181, 7.773, 7.973], [7.981, 8.925, 5.607], [2.715, 6.345, 13.387], [7.705, 4.426, 14.167], [8.751, 1.072, 5.329], [1.211, 8.655, 12.011], [6.18, 8.164, 9.91], [1.115, 3.16, 9.947], [6.229, 9.229, 12.419], [6.571, 8.756, 22.19], [3.102, 10.081, 14.901], [8.321, 6.172, 21.092], [4.818, 0.92, 21.089], [2.999, 4.773, 18.41], [4.819, 6.169, 21.093], [4.165, 8.341, 14.427], [6.794, 4.619, 18.649], [5.004, 0.467, 14.683], [8.252, 1.991, 17.405], [1.814, 1.026, 14.629], [1.318, 10.051, 22.56], [8.448, 3.272, 18.951], [10.074, 4.763, 20.612], [2.834, 6.159, 16.981], [10.07, 8.759, 22.191], [1.319, 6.17, 21.096], [10.066, 10.012, 20.607], [1.265, 3.647, 18.456], [6.58, 3.305, 17.174], [3.068, 10.008, 20.605], [10.07, 3.506, 22.193], [6.571, 2.033, 20.801], [1.317, 2.357, 22.617], [1.245, 6.085, 19.016], [6.292, 9.941, 18.497], [2.306, 8.95, 16.476], [8.061, 9.421, 15.071], [8.321, 7.608, 22.618], [4.682, 8.769, 18.189], [4.819, 10.049, 22.562], [5.022, 2.041, 16.391], [10.071, 7.289, 20.801], [1.292, 8.736, 18.763], [9.42, 3.582, 16.587], [8.318, 10.049, 22.566], [1.236, 7.342, 17.322], [8.321, 0.921, 21.091], [3.07, 8.756, 22.19], [-0.25, 10.104, 18.43], [1.319, 7.61, 22.62], [4.971, 5.567, 18.814], [6.607, 0.772, 16.982], [6.572, 10.006, 20.606], [3.069, 7.282, 20.804], [9.842, 8.602, 16.911], [8.26, 5.894, 18.892], [1.861, 9.229, 13.35], [6.806, -0.057, 13.873], [10.069, 2.041, 20.798], [3.059, 9.957, 18.344], [-0.215, 5.948, 16.944], [6.571, 7.283, 20.802], [8.317, 4.798, 22.563], [9.196, 5.179, 15.364], [9.876, 0.869, 16.853], [1.336, 0.752, 18.857], [4.82, 2.357, 22.615], [3.066, 4.756, 20.61], [10.088, 4.637, 18.494], [3.74, 3.316, 17.32], [6.567, 4.757, 20.607], [3.069, 2.034, 20.802], [4.818, 4.798, 22.565], [3.068, 3.505, 22.193], [8.321, 2.357, 22.619], [1.317, 0.922, 21.088], [0.296, 5.559, 14.352], [4.82, 7.608, 22.616], [6.57, 3.504, 22.191], [1.319, 4.8, 22.572], [1.492, 2.23, 16.602], [8.333, 0.475, 18.93], [10.267, 0.086, 14.162], [7.017, 5.984, 12.271], [3.459, 0.674, 16.745], [5.057, 7.042, 16.358], [4.769, 0.724, 19.009], [4.504, 7.53, 11.815]]}, "run_times": ["melt and quench of 2 cells with the learned potential PET-MAD, 64 runs (152 atoms): 2,214 to 6,472 s each on 4 vCPUs (AMD EPYC, Intel Xeon).", "r²SCAN relaxation, 128 runs (152 atoms): 79 to 532 s each on 16 vCPUs (AMD EPYC, Intel Xeon).", "HSE06 single point, 4 runs (152 atoms): 392 to 471 s each on 16 vCPUs (AMD EPYC)."]}